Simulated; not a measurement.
{"formula": "K4Nb2S11", "space_group": "Pca2_1", "property": "the band gap in LAK, TASK, mTASK or HLE17, semilocal stand-ins for a hybrid", "method": {"name": "a meta-GGA made for gaps, starting from the crystal as relaxed in r²SCAN+rVV10", "program": "VASP 6.6.1", "settings": {"functional": "LAK"}, "run_in": "LAK", "in_general": "Each meta-GGA is self-consistent on the ground state's structure and magnetic order, without spin–orbit coupling. Against measured gaps, our mean signed errors for s–p semiconductors and for insulators over 4.5 eV were: TASK +0.1 and −0.5 eV, mTASK +0.4 and +0.5, LAK −0.2 and −2.4, HLE17 −0.3 and −1.7, and r²SCAN −0.6 and −2.5. All were low for oxides with empty d shells, and TASK averaged −0.7 in oxides and fluorides. VASP gives the levels, and our own scripts find the band edges. Any check in GPAW calls Libxc through a wrapper of our own for LAK and HLE17, and makes some of its PAW files afresh."}, "structure": {"cell": {"a": 13.093, "b": 7.417, "c": 17.83}, "sites": [["K", "4a", 0.038, 0.2102, 0], ["K", "4a", 0.0853, 0.1824, 0.2973], ["K", "4a", 0.2121, 0.8024, 0.1504], ["K", "4a", 0.226, 0.6494, 0.8983], ["Nb", "4a", 0.0635, 0.259, 0.7453], ["Nb", "4a", 0.1211, 0.2046, 0.5562], ["S", "4a", 0.0192, 0.4737, 0.6432], ["S", "4a", 0.0221, 0.0237, 0.6498], ["S", "4a", 0.0478, 0.7609, 1.0016], ["S", "4a", 0.0608, 0.4025, 0.4502], ["S", "4a", 0.0836, 0.7463, 0.309], ["S", "4a", 0.1023, 0.5817, 0.7313], ["S", "4a", 0.1636, 0.0113, 0.8003], ["S", "4a", 0.184, 0.2559, 0.8538], ["S", "4a", 0.1904, 0.9745, 0.493], ["S", "4a", 0.2355, 0.415, 0.0725], ["S", "4a", 0.2473, 0.2347, 0.6604]], "relaxed_in": "r²SCAN+rVV10", "starting_structure": "a measured one from the Crystallography Open Database"}, "values": {"band_gap_in_LAK_in_eV": 1.79, "excess_of_the_least_direct_gap_over_the_band_gap_in_LAK_in_eV": 0}, "notes_on_the_results": {"notes": ["Band gap in LAK, by VASP, on the structure that r²SCAN+rVV10 gave: 1.79 eV, direct, at the zone-boundary point k = (0, 0.5, 0). Here k is in the reciprocal axes of the conventional cell.", "Band gap in r²SCAN+rVV10 itself, by our DFT code in the ground state: 1.62 eV, direct, at the zone-boundary point k = (0, 0.5, 0)."]}, "run_times": {"this_calculation": ["VASP, LAK ground state and band-edge search (68 atoms, 6 k-points): 6.4 h on 16 vCPUs (AMD EPYC)."]}}